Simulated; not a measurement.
{"formula": "MnTiSe3", "space_group": "C2/m", "property": "effective masses", "method": {"name": "r²SCAN without spin–orbit coupling or phonons, as the bare bands' conductivity masses, averaged over each edge's carriers at 300 K", "program": "The DFT code and BoltzTraP2 26.3.1", "known_error": "Our tests don't cover masses that fail their checks, or that are from a gap under 0.1 eV."}, "notes": ["Carrier masses, by BoltzTraP2 on the DFT code's bands in r²SCAN without spin–orbit coupling, whose gap is 0.08 eV. They are averaged over the carriers in all of a band edge's valleys at 300 K, with one relaxation time. The figures in these notes are only a guide, and aren't given as values.", "The remaining notes are on the crystal's structure and ground state.", "r²SCAN can choose the wrong magnetic order, or give one to a crystal that really has none."], "caution": "Some of these results are doubtful; see the notes after them.", "structure": {"cell": {"a": 6.392, "b": 11.482, "c": 6.46, "beta": 109.53}, "sites": [["Mn", "4g", 0, 0.1615, 0], ["Ti", "4h", 0, 0.339, 0.5], ["Se", "4i", 0.2663, 0, 0.2569], ["Se", "8j", 0.2486, 0.3189, 0.2598]], "relaxed_in": "r²SCAN", "starting_structure": "a calculated one from the Alexandria database"}, "values": {"electron_mass_mₑ": null, "hole_mass_mₑ": null}, "ground_state": {"method": "r²SCAN", "program": "dft", "energy_above_hull_meV_per_atom": 105, "magnetic_order": "antiferromagnetic", "kind_of_order_is_decided_in_this_method": false}, "notes_on_the_results": {"notes": ["Electrons: 0.55 mₑ at 2° from [101], 1.30 along b and 2.55 at 2° from [10−1], with a harmonic mean of 1.00. Their density-of-states mass, with all bands and valleys, is 1.30 mₑ. At the edge's own wavevector, the next band of its spin lies 0.19 eV higher. Among the states within 0.1 eV of the edge, that vertical distance falls to about 0.10 eV.", "Holes: 0.26 mₑ at 4° from the normal to the bc plane, 0.64 at 4° from c and 1.01 along b, with a harmonic mean of 0.47. Their density-of-states mass, with all bands and valleys, is 0.49 mₑ. At the edge's own wavevector, the next band of its spin lies 0.49 eV lower. Among the states within 0.1 eV of the edge, that vertical distance falls to about 0.37 eV.", "The magnetic cell is twice as large as the crystal's primitive cell. That folds the bands, so the next band can be the same one, brought from another wavevector.", "With a gap under 0.1 eV the masses are unsure, since a slight error in the levels could close it, or change a light mass greatly.", "The remaining notes are on the crystal's structure and ground state.", "The magnetic order is undecided, since the lowest states are too close to rank with confidence.", "Calculated moments can open a gap as narrow as this crystal's in one that is really a metal, as r²SCAN's do in TaSe₂, though a real gap may also be wider."]}, "run_times": {"this_property": ["r²SCAN single point with band energies, 6 runs (20 atoms, 256 k-points, spin-polarised): from 49 s (bands at 44 k-points) to 2.6 min (bands at 320 k-points) on 16 vCPUs (AMD EPYC), summing to 11 min.", "BoltzTraP2, band interpolation and Boltzmann transport (20 atoms, 12 bands, 650 irreducible k-points): 29 s on 4 vCPUs (Intel Xeon).", "Together these used 3.0 vCPU-hours."]}}